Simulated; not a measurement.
{"formula": "Ca4PtZn", "space_group": "C2/c", "property": "relaxed structure and formation energy", "method": {"name": "r²SCAN", "program": "our DFT code", "known_error": "On alloys and other crystals with few anions or none in our tests, it missed measured formation enthalpies by 0.05 eV per atom and volumes by 1.5% on average. Its competing phases and elements may have used any of our builds. Put on one zero, their energies agreed within 0.13 meV per atom in nine of ten, but about one magnetic run in fifty ended in another state."}, "notes": ["A learned potential took the relaxation's first steps, and DFT finished it. No distortion of lower symmetry was looked for, except any that an order of spins or orbitals brings, so the crystal may be unstable against one.", "The values with spin–orbit coupling rest on a further run, with no atom moved. All the others leave it out. In our tests on six compounds, our DFT code and VASP differed by 0.01 eV per atom on average in the coupling's effect on the formation energy.", "The hull is built from a list of measured and predicted phases of these elements, in the same method. Most of those were relaxed by a learned potential and then loosely by DFT, which in a few left the potential's cell as it was.", "In our tests the cohesive energies of 22 transition metals missed by 0.4 eV per atom on average, and a compound carries its elements' errors in proportion.", "The states at the Fermi level are averaged over about 0.1 eV.", "A label such as Ca1 counts that element's sites, in the structure's order.", "The formation energy is relative to fcc Ca, fcc Pt and hcp Zn.", "Our list of phases has no other structure of this formula, so none was compared."], "caution": "Some of these results are doubtful; see the notes after them.", "structure": {"cell": {"a": 9.375, "b": 13.599, "c": 6.658, "beta": 122.35}, "sites": [["Ca", "8f", 0.118, 0.1729, 0.0874], ["Ca", "8f", 0.2077, 0.4382, 0.2807], ["Pt", "4e", 0, 0.0022, 0.25], ["Zn", "4e", 0, 0.6361, 0.25]], "relaxed_in": "r²SCAN", "before_relaxation": {"source": "a calculated one from the Alexandria database", "space_group": "C2/c", "cell": {"a": 9.406, "b": 13.663, "c": 6.657, "beta": 121.97}, "sites": [["Ca", "8f", 0.1177, 0.1727, 0.0864], ["Ca", "8f", 0.2083, 0.4374, 0.2828], ["Pt", "4e", 0, 0.0022, 0.25], ["Zn", "4e", 0, 0.6355, 0.25]]}}, "values": {"formation_energy_eV_per_atom": -0.459, "energy_above_hull_meV_per_atom": 56, "cohesive_energy_eV_per_atom": 3.04, "band_gap_eV": 0.0, "states_at_fermi_level_per_eV_per_atom": 0.64, "unenhanced_sommerfeld_coefficient_mJ_per_K2_per_mol_of_atoms": 1.5, "density_g_per_cm3": 3.9, "volume_Å3_per_atom": 29.88, "magnetic_order": "none", "formation_energy_with_spin_orbit_eV_per_atom": -0.442, "band_gap_with_spin_orbit_eV": 0.0, "states_at_fermi_level_with_spin_orbit_per_eV_per_atom": 0.65, "dimensions_of_bonding": 3, "is_polar": false, "nearest_neighbours_Å": {"Ca–Pt": 2.96, "Ca–Zn": 3.15}, "neighbours": {"Ca1": "2 Pt at 3.01 and 3.05 Å, 2 Zn at 3.18 and 3.22 Å and 8 Ca at 3.48 to 3.91 Å", "Ca2": "2 Pt at 2.96 and 2.98 Å, 2 Zn at 3.15 and 3.26 Å and 8 Ca at 3.48 to 3.91 Å", "Pt": "8 Ca at 2.96 to 3.05 Å and 2 Pt at 3.33 Å", "Zn": "8 Ca at 3.15 to 3.26 Å"}, "lowest_mixture_of_other_formulas": [{"formula": "Ca5Pt2", "space_group": "C2/c", "share_of_atoms": 0.583, "formation_energy_eV_per_atom": -0.738, "structure_is_from": "the Materials Project"}, {"formula": "Ca5Zn3", "space_group": "I4/mcm", "share_of_atoms": 0.333, "formation_energy_eV_per_atom": -0.191, "structure_is_from": "the Materials Project"}, {"formula": "CaZn", "space_group": "Pnma", "share_of_atoms": 0.083, "formation_energy_eV_per_atom": -0.252, "structure_is_by_analogy": true}], "energy_above_that_mixture_meV_per_atom": 56}, "notes_on_the_results": {"notes": ["In a separate calculation of its elastic constants at 0 K, a strain lowered the structure's energy, so it came out mechanically unstable. These values are for it undistorted.", "No lower state came from starting with parallel spins."]}, "run_times": {"relaxation_and_ground_state": ["The learned potential PET-MAD, first guess at the structure, which DFT may not use (12 atoms): 11 s on 4 vCPUs (Intel Xeon).", "Our DFT code, r²SCAN single point, 2 runs (12 atoms): 16 s (90 k-points, light settings) and 49 s (36 k-points, spin-polarised) on 4 vCPUs (AMD EPYC).", "Our DFT code, r²SCAN single point, 3 runs (12 atoms): from 12 s (240 k-points) to 19 s (90 k-points, spin-polarised, light settings) on 16 vCPUs (AMD EPYC), summing to 44 s.", "Our DFT code, r²SCAN relaxation (12 atoms, 120 k-points, 5 steps): 17 s on 16 vCPUs (AMD EPYC).", "Our DFT code, r²SCAN single point with band energies (12 atoms, 120 k-points, bands at 186 k-points): 24 s on 16 vCPUs (AMD EPYC).", "Our DFT code, r²SCAN single point with density of states (12 atoms, 60 k-points, 480-point k-mesh for the density of states): 19 s on 16 vCPUs (AMD EPYC).", "Our DFT code, r²SCAN+SOC single point with density of states (12 atoms, 60 k-points, 480-point k-mesh for the density of states): 60 s on 16 vCPUs (AMD EPYC).", "Together these used 49 vCPU-minutes."]}}